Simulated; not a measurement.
{"formula": "FeGe(OH)6", "space_group": "P-1", "property": "the elastic constants, and the bulk, shear and Young's moduli, in a hybrid", "method": {"name": "small strains in a hybrid, starting from the crystal as relaxed in HSEsol", "program": "dft", "run_in": "HSEsol", "as_run": ["The DFT code strained the relaxed crystal in HSEsol. Its stresses aren't corrected for its coarse k-mesh, since we make no such correction for a magnetic insulator."], "by_quantity": ["elastic constant C₁₁, elastic constant C₁₂, elastic constant C₁₃, elastic constant C₃₃, elastic constant C₄₄, elastic constant C₆₆: HSEsol; in the model cell's axes, which needn't be the real crystal's"], "in_general": "The crystal is strained slightly along each independent direction, in the hybrid that relaxed it and its own magnetic order. Each cell's atoms are relaxed on a coarse k-mesh, and r²SCAN's change of stress on a fine one corrects for that, except in a magnetic or correlated insulator, or where a strain nearly closes r²SCAN's gap. The moduli are Hill's means at 0 K. The DFT code relaxes the crystal and each strained cell's atoms, and gives the stresses. Our own scripts combine them and fit the constants.", "caveats": ["The real crystal is in P4₂/n, with its H disordered. This is an ordered model of it."]}, "notes": ["The DFT code strained the relaxed crystal in HSEsol. Its stresses aren't corrected for its coarse k-mesh, since we make no such correction for a magnetic insulator."], "structure": {"cell": {"a": 7.357, "b": 7.441, "c": 7.457, "alpha": 90.17, "beta": 90.3, "gamma": 90.09}, "sites": [["Fe", "1a", 0, 0, 0], ["Fe", "1e", 0.5, 0.5, 0], ["Fe", "1f", 0.5, 0, 0.5], ["Fe", "1g", 0, 0.5, 0.5], ["Ge", "1b", 0, 0, 0.5], ["Ge", "1c", 0, 0.5, 0], ["Ge", "1d", 0.5, 0, 0], ["Ge", "1h", 0.5, 0.5, 0.5], ["O", "2i", 0.0591, 0.4254, 0.7682], ["O", "2i", 0.0737, 0.0737, 0.7309], ["O", "2i", 0.0848, 0.7336, 0.9382], ["O", "2i", 0.0876, 0.7672, 0.5525], ["O", "2i", 0.2324, 0.0657, 0.4178], ["O", "2i", 0.235, 0.4345, 0.0777], ["O", "2i", 0.2655, 0.0826, 0.061], ["O", "2i", 0.2675, 0.4207, 0.4293], ["O", "2i", 0.4121, 0.5547, 0.7321], ["O", "2i", 0.4164, 0.9418, 0.7658], ["O", "2i", 0.4284, 0.7693, 0.072], ["O", "2i", 0.4359, 0.7326, 0.4288], ["H", "2i", 0.0659, 0.292, 0.7592], ["H", "2i", 0.0949, 0.7384, 0.8072], ["H", "2i", 0.201, 0.0333, 0.7419], ["H", "2i", 0.2133, 0.7611, 0.5083], ["H", "2i", 0.2389, 0.0598, 0.2855], ["H", "2i", 0.2402, 0.4391, 0.2108], ["H", "2i", 0.2602, 0.2162, 0.0582], ["H", "2i", 0.2619, 0.2883, 0.4366], ["H", "2i", 0.2869, 0.5096, 0.7361], ["H", "2i", 0.2994, 0.7582, 0.0349], ["H", "2i", 0.4053, 0.8106, 0.7604], ["H", "2i", 0.4327, 0.7379, 0.2968]], "relaxed_in": "HSEsol", "starting_structure": "one from the Crystallography Open Database (Ross et al., American Mineralogist, 1988), to which we added H by geometry"}, "values": {"bulk_modulus_in_GPa": 93, "shear_modulus_in_GPa": 58, "Young's_modulus_in_GPa": 144}, "notes_on_the_results": {"notes": ["Elastic constants in GPa (atoms relaxed under strains of about 1%, x along a and y in the plane of a and b): C₁₁ = 181, C₁₂ = 43.4, C₁₃ = 46.0, C₂₂ = 208, C₂₃ = 36.6, C₃₃ = 197, C₄₄ = 43.8, C₅₅ = 52.4, C₆₆ = 48.9, C₁₄ = 0.0, C₁₅ = −1.6, C₁₆ = −4.8, C₂₄ = 8.5, C₂₅ = −0.5, C₂₆ = 3.3, C₃₄ = −7.0, C₃₅ = 1.8, C₃₆ = 2.5, C₄₅ = 0.5, C₄₆ = 0.1, C₅₆ = −0.8.", "A polycrystal, by Hill's mean: bulk modulus 93.0 GPa, shear modulus 57.7 GPa, Young's modulus 144 GPa, Poisson's ratio 0.24."]}, "run_times": {"this_calculation": ["HSEsol relaxation in a fixed cell for the elastic constants, 13 runs (56 atoms, 16 k-points, spin-polarised): from 89 min (5 steps) to 3.0 h (7 steps) on 16 vCPUs, summing to 25 h."]}}